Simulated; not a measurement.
{"formula": "ZnAu2O4", "space_group": "I4_1/a", "property": "quasiparticle band gap", "method": {"name": "G₀W₀ from r²SCAN, without phonons or spin–orbit coupling, but for the values that name the coupling", "program": "dft", "known_error": "In our tests on 25 oxides such as SnO₂, CaO and LaAlO₃, G₀W₀ from r²SCAN missed 12 measured band gaps by 0.4 eV on average, either way, and lay 0.3 above 13 edges of absorption."}, "notes": ["For the gap with spin–orbit coupling, each band edge is moved as the coupling moves it in r²SCAN.", "Excitons absorb light below this gap: by some tens of meV in a covalent semiconductor, by up to several tenths of an eV in an oxide, and by 1 to 4 eV where molecular ions or separate groups, such as NO₂⁻ or VO₄³⁻, hold them.", "The DFT code gives the quasiparticle levels, and our own scripts extrapolate them in plane waves and k-points and interpolate them onto a denser mesh of k-points.", "Coordinates of k are in the reciprocal axes of the conventional cell."], "caution": "Some of these results are doubtful; see the notes after them.", "values": {"band_gap_eV": 2.77, "gap_type": "direct, or nearly so", "valence_top_at": "zone-boundary point k = (0.5, 0, 0.5)", "conduction_bottom_at": "zone-boundary point k = (0.5, 0, 0.5)", "least_direct_gap_eV": 2.77, "numerical_error_eV": 0.06, "quasiparticle_weight_at_valence_top": 0.76, "quasiparticle_weight_at_conduction_bottom": 0.75, "gap_between_the_same_states_in_r²SCAN_eV": 1.71, "gap_between_the_same_states_with_bare_exchange_eV": 9.8, "band_gap_with_spin_orbit_eV": 2.7, "gap_type_with_spin_orbit": "indirect, but nearly direct", "valence_top_with_spin_orbit_at": "Γ", "least_direct_gap_with_spin_orbit_eV": 2.74}, "structure": {"origin_choice": 2, "cell": {"a": 5.663, "c": 10.441}, "sites": [["Au", "8c", 0, 0, 0], ["Zn", "4b", 0, 0.25, 0.625], ["O", "16f", 0.1947, 0.0571, 0.8411]], "relaxed_in": "r²SCAN", "starting_structure": "a guess, made by putting other elements into a structure that a learned potential had relaxed, and scaling its cell"}, "ground_state": {"method": "r²SCAN", "program": "dft", "energy_above_hull_meV_per_atom": 49, "band_gap_eV": 1.7, "band_gap_with_spin_orbit_eV": 1.66, "magnetic_order": "none"}, "notes_on_the_results": {"notes": ["Other k-points, in another valley or along a flat band, lie so near an edge in energy that whether the gap is direct is too close to tell. Taken at face value, the valence band is about as high at a point near k = (0.57, 0.03, 0) as at the zone-boundary point k = (0.5, 0, 0.5).", "On 32 k-points, with the screening and the empty bands cut off at 100 eV, G₀W₀'s gap is an unconverged 2.74 eV. Extrapolating the mesh, from 16 and 32 points, changes that by 0.00 eV. Extrapolating the basis, by runs with harder PAW files and cutoffs of up to 260 eV on a coarser mesh, and by a remainder that is fitted to higher cutoffs in small cells, changes it by +0.04 eV. An edge lies between the mesh's points, where the correction is interpolated. The numerical error is about ±0.06 eV, mostly from the basis.", "The remaining notes are on the crystal's structure and ground state.", "The crystal lies 49 meV per atom above another structure of this formula, one from our own calculations in space group C2/m."]}, "run_times": {"this_property": ["G₀W₀@r²SCAN quasiparticle energies with their ground state, 6 runs (14 atoms): from 6 s (4 k-points, 454 bands, 100 eV screening cutoff) to 43 s (4 k-points, 1,676 bands, 260 eV screening cutoff) on 4 vCPUs (AMD EPYC), summing to 1.7 min.", "r²SCAN single point with band energies (14 atoms, 4×4×4 k-mesh, bands at 6 k-points): 4 s on 4 vCPUs (AMD EPYC).", "r²SCAN+SOC single point with band energies (14 atoms, 4×4×4 k-mesh, with a search for the band edges over many further k-points): 8 s on 16 vCPUs (AMD EPYC).", "Together these used 9.2 vCPU-minutes."]}}